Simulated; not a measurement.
{"formula": "SrCaSn2Br8", "space_group": "P2/m", "property": "Bader charges", "method": {"name": "r²SCAN+rVV10, with Bader's analysis of the density", "program": "our DFT code", "known_error": "In our tests on over 100 crystals, our DFT code's and VASP's mean charges of an element differed by 0.01 e in the median, and by about 0.3 e at most, in perchlorates, where our DFT code's match a calculation with all the electrons."}, "notes": ["Sites are numbered by element in the order of the structure's list, and are given only where an element's atoms differ by 0.05 e or more.", "A Bader charge is not an oxidation state: in a salt it's usually smaller, and in an alloy it also counts how the atoms share the space.", "Our own script averages the atoms' charges, and gives any maximum of the density on a bond between two like atoms of a non-metal or metalloid to those atoms.", "The values leave out spin–orbit coupling.", "The remaining notes are on the crystal's structure and ground state.", "The gap of a halide in r²SCAN+rVV10 is typically 25 to 35% too narrow, by our tests."], "values": {"mean_charges_e": {"Sr": 1.59, "Ca": 1.57, "Sn": 1.24, "Br": -0.7}, "charges_of_unlike_sites_e": {"Br1": -0.68, "Br2": -0.67, "Br3": -0.74}, "mean_basin_volumes_Å3": {"Sr": 19.6, "Ca": 13.9, "Sn": 23.6, "Br": 41.1}}, "structure": {"cell": {"a": 6.672, "b": 8.855, "c": 7.015, "beta": 90.31}, "sites": [["Sr", "1a", 0, 0, 0], ["Ca", "1b", 0, 0.5, 0], ["Sn", "2l", 0.5, 0.2553, 0.5], ["Br", "2m", 0.2522, 0, 0.6421], ["Br", "2n", 0.2423, 0.5, 0.656], ["Br", "4o", 0.2497, 0.2611, 0.1482]], "relaxed_in": "r²SCAN+rVV10", "starting_structure": "a calculated one from the Alexandria database"}, "ground_state": {"method": "r²SCAN+rVV10", "program": "our DFT code", "energy_above_hull_meV_per_atom": 51, "magnetic_order": "none"}, "run_times": {"this_property": ["Our DFT code, r²SCAN+rVV10 single point with Bader charges (12 atoms, 96 k-points): 13 s on 16 vCPUs (Intel Xeon)."]}}